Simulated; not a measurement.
{"formula": "CoNiPd4", "space_group": "Cmmm", "property": "electric field gradients and quadrupole couplings", "method": {"name": "r²SCAN", "program": "our DFT code", "known_error": "In our tests on 74 crystals, none a known magnet or with a U, 83 quadrupole couplings lay typically 10% from the measured ones, but small ones can be far off, and in four salts with nearly degenerate d orbitals Fe's Mössbauer splittings were mostly 1.6 to 3 times too large."}, "notes": ["The gradients are for atoms at rest. Vzz is the tensor's principal value of largest size. A coupling is the size of eQVzz/h, for the isotope's tabulated quadrupole moment Q (Stone, IAEA, INDC(NDS)-0833, 2021). A site's number counts its element's sites in the structure's order.", "The gradient at Ni is less sure than the known error says. In our repeats of gradients over 0.3 × 10²¹ V/m² that passed our other checks, our DFT code's and VASP's sizes differed by over a quarter at 17 of 48 sites of Ni and 12 of 44 of Ir, against 4% of all others.", "The gradients are those of the magnetic state, whose order, uneven filling of the orbitals or slight distortion can give a site a gradient or an asymmetry that the structure's symmetry forbids. Where it makes a site's atoms differ, the largest is given. An NQR line leaves out the hyperfine field of that order, which would split it.", "The remaining notes are on the crystal's structure and ground state.", "r²SCAN puts the magnetic metals Cr, Fe and Co too low in energy beside many of their compounds, so one that has been made can seem unstable, most of all where that element is among its competing phases.", "r²SCAN can give a metal moments that are too large, or that the real one lacks, and can choose the wrong order."], "caution": "Some of these results are doubtful; see the notes after them.", "values": {"sites": {"Co": {"Vzz_1e21_V_per_m2": -3.61, "asymmetry": 0.1, "Vzz_axis": "along b", "isotope": "59Co", "quadrupole_coupling_size_MHz": 36.7, "highest_NQR_line_MHz": 7.85}, "Ni": {"Vzz_1e21_V_per_m2": 3.55, "asymmetry": 0.81, "isotope": "61Ni", "quadrupole_coupling_size_MHz": 13.9, "highest_NQR_line_MHz": 7.67}, "Pd1": {"Vzz_1e21_V_per_m2": 1.76, "asymmetry": 0.64, "isotope": "105Pd", "quadrupole_coupling_size_MHz": 28.0, "highest_NQR_line_MHz": 7.87}, "Pd2": {"Vzz_1e21_V_per_m2": 1.27, "asymmetry": 0.37, "isotope": "105Pd", "quadrupole_coupling_size_MHz": 20.3, "highest_NQR_line_MHz": 5.95}}}, "structure": {"cell": {"a": 3.845, "b": 11.148, "c": 3.853}, "sites": [["Co", "2a", 0, 0, 0], ["Ni", "2c", 0.5, 0, 0.5], ["Pd", "4i", 0, 0.3433, 0], ["Pd", "4j", 0, 0.1581, 0.5]], "relaxed_in": "r²SCAN", "starting_structure": "a guess, made by putting other elements into another crystal's structure, and relaxing or resizing it with learned potentials"}, "ground_state": {"method": "r²SCAN", "program": "our DFT code", "energy_above_hull_meV_per_atom": 3, "magnetic_order": "ferromagnetic"}, "notes_on_the_results": {"notes": ["By Löwdin's projections, Co's d orbitals hold 7.55 electrons, and dxy + dx²−y² − (dxz + dyz)/2 − dz² is −0.10, with z along the axis of Vzz. These counts move charge from anions to cations, so they compare only between sites with like neighbours, and to about 0.03 electron. A positive imbalance makes Vzz more positive, but uneven p orbitals, which aren't counted, often outweigh it.", "The gradient at Pd1 and Pd2 is what is left of large parts that cancel. In our repeats of gradients over 0.3 × 10²¹ V/m² that passed our other checks, our DFT code's and VASP's sizes differed by over a quarter at 3 of 36 sites of Pd and 12 of 55 of Pt.", "At Ni, Pd1 and Pd2, a coarser mesh of k-points may change the gradient by up to a quarter, or by 0.04 × 10²¹ V/m² where it is small.", "Where the asymmetry is near 1, Vzz's sign and axis say little."]}, "run_times": {"this_property": ["Our DFT code, r²SCAN single point with electric field gradients, 2 runs (6 atoms, spin-polarised): 78 s (2,304 k-points) and 2.2 min (4,500 k-points) on 16 vCPUs (AMD EPYC).", "Our DFT code, r²SCAN single point (6 atoms, 1,280 k-points, spin-polarised): 52 s on 16 vCPUs (AMD EPYC).", "Together these used 69 vCPU-minutes."]}}